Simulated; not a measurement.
{"formula": "WCrP2", "space_group": "Imm2", "property": "magnetic ground state among collinear orders", "method": {"name": "r²SCAN", "program": "dft", "known_error": "On metals of V to Ni other than oxides and halides in our tests, it told rightly whether a magnet has a net moment or is an antiferromagnet in 82 of 96, made strong magnets' net moments 14% too large on average, and gave moments to 13 of 22 that have no magnetic order. Its competing phases and elements may have used any of our builds. Put on one zero, their energies agreed within 0.13 meV per atom in nine of ten, but about one magnetic run in fifty ended in another state."}, "notes": ["The moments are spins alone, and a site's is that within a sphere whose radius is about 0.4 of its atom's shortest bond.", "A label such as P2 counts that element's sites, in the structure's order.", "The values with spin–orbit coupling rest on a further run, with no atom moved and the spins started along c. All the others leave it out.", "r²SCAN puts the magnetic metals Cr, Fe and Co too low in energy beside many of their compounds, so one that has been made can seem unstable, most of all where that element is among its competing phases.", "Plain r²SCAN's moments in the antiferromagnetic metals that we tested were about right where the measured ones are large, but 1 to 2 μB too high where those are about 2 μB or less. Plain r²SCAN also gives moments, small or large, to many metals that have no magnetic order."], "caution": "Some of these results are doubtful; see the notes after them.", "values": {"magnetic_order": "antiferromagnetic", "kind_of_order_is_decided_in_this_method": true, "net_moment_μB_per_formula_unit": 0.0, "site_moments_μB": {"Cr": [2.1, -2.1], "P2": [0.11, -0.11]}, "with_spin_orbit": {"sizes_of_spin_moments_μB": {"Cr": 2.1}}, "without_it_on_the_same_k_points": {"sizes_of_spin_moments_μB": {"Cr": 2.1}}, "list_of_orders": [{"order": "the ground state's order (spins opposed in none of the Cr–Cr pairs at 3.18 Å, none at 3.22 Å and all at 5.85 Å)", "energy_meV_per_magnetic_atom": -28}, {"order": "parallel spins", "energy_meV_per_magnetic_atom": 0}, {"order": "spins opposed in none of the Cr–Cr pairs at 3.18 Å, all at 3.22 Å and half at 5.85 Å", "energy_meV_per_magnetic_atom": 43}, {"order": "spins opposed in all of the Cr–Cr pairs at 3.18 Å, none at 3.22 Å and half at 5.85 Å", "energy_meV_per_magnetic_atom": 133}]}, "structure": {"cell": {"a": 3.216, "b": 3.192, "c": 10.755}, "sites": [["W", "2a", 0, 0, 0], ["Cr", "2b", 0, 0.5, 0.2585], ["P", "2a", 0, 0, 0.5928], ["P", "2b", 0, 0.5, 0.8294]], "relaxed_in": "r²SCAN", "starting_structure": "a calculated one from the Alexandria database"}, "ground_state": {"method": "r²SCAN", "program": "dft", "energy_above_hull_meV_per_atom": 91}, "notes_on_the_results": {"notes": ["By their coarse meshes of k-points, the list's energies can be several meV off.", "The crystal lies 91 meV per atom above another structure of this formula, one from our own calculations in space group P6_3/mmc.", "Spins are parallel out to 4.53 Å, and opposed in all of the Cr–Cr pairs at 5.84 Å and in none at 6.38 Å. The spins form alternating (001) layers, 5.4 Å apart.", "This is the lowest state found from ten collinear starts. The list's distances and energies, per Cr, are from rougher runs with fewer k-points, on the structure relaxed from parallel spins. With the two compared states relaxed and with the full k-points, this state lies 33 meV per Cr below parallel spins. The list leaves out further states, from +178 up."]}}